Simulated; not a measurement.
{"material": "amorphous Ge₈₇Si₁₃ oxide", "family": "optical oxide films and glasses", "design": {"base": "Ge", "second": "Si", "second_percent": 13, "third": null, "third_percent": 0, "fourth": null, "fourth_percent": 0}, "nominal_atomic_percent": {"Ge": 29.0, "O": 66.67, "Si": 4.33}, "method": "The learned potential PET-MAD-S 1.6 cooled 6 melts of about 100 atoms (starting temperature 3500 to 3900 K) at 77 to 85 K/ps, with its pressure corrected to DFT's, to 45% of their starting temperature, and then to 300 K in a few ps. r²SCAN+rVV10 then relaxed each glass's atoms and volume at 0 K. Springs kept the hot anions from pairing. So fast a quench leaves more disorder than a real glass has, and the composition may really crystallise or unmix. VASP then calculated the cells in r²SCAN+rVV10 at one k-point, without spin. A cell counts as relaxed if no force is over 0.15 eV/Å. A learned potential proposes how the ions follow a strain or a field, and directions in which it slides are pinned. That can leave one cell's modulus a fifth too high. The moduli are Voigt's averages, an upper bound. Neighbours are counted within 1.32 times the cation's usual distance to its three nearest anions, and their means are over the cations. The mean bond length averages each kind of bond's median. The formation energy is from the elements' crystals and molecules, whose runs had their own cutoff and k-meshes, with no correction. The electrons' responses are plain r²SCAN's. The spectrum is of independent electrons on a finer mesh, with the empty bands raised by HSE06's shift. Tauc's line is fitted where α is 30,000 to 200,000 per cm, and no gap is given where it ends well below the cells' lowest transitions. The index is at 633 nm, from ε∞ in a finite field, with that spectrum's dispersion.", "check_against_measurements": {"summary": "Against measurements on dense films and bulk glasses of oxides and oxynitrides, this method's mean error, and its root-mean-square error in a change, were: density 1% low and 5% (45 cases); Young's modulus 18% low and 21% (29 cases); index 1% high and 3% (34 cases); dielectric constant κ 3% low and 37% (76 cases); Tauc gap 13% low and 23% (31 cases, and 1 with no value). Over amorphous materials of all sorts, they were 1% high and 2% for 50 bond lengths, and 1% high and 13% for 53 coordination numbers. No formation energy or thermal conductivity was compared.", "properties": {"density": {"bar": "met", "least_change_taken_as_resolved": "12%"}, "Young's modulus": {"bar": "missed, with an error in a change of 21% (23% among films), against a bar of 11% and 64% for predicting no change", "least_change_taken_as_resolved": "26%"}, "refractive index": {"bar": "missed, with an error in a change of 4.1% among films, against a bar of 3.5% and 19% for predicting no change", "least_change_taken_as_resolved": "7%"}, "dielectric constant κ": {"bar": "missed, with an error in a change of 37% (45% among films), against a bar of 15% and 90% for predicting no change", "least_change_taken_as_resolved": "57%"}, "Tauc gap": {"bar": "missed, with an error in a change of 23%, against a bar of 9% and 39% for predicting no change", "least_change_taken_as_resolved": "26%"}, "mean bond length": {"bar": "missed, with an error in a change of 2.7% among films, against a bar of 2% and 22% for predicting no change", "least_change_taken_as_resolved": "4%"}, "mean coordination number": {"bar": "missed, with an error in a change of 13% (15% among films), against a bar of 10% and 69% for predicting no change", "least_change_taken_as_resolved": "17%"}}}, "density_g_per_cm3": {"mean": 3.403, "standard_error": 0.04, "cells": 6}, "youngs_modulus_gpa": {"mean": 43.779, "standard_error": 1.675, "cells": 6}, "refractive_index": {"mean": 1.606, "standard_error": 0.002, "cells": 4}, "static_dielectric_constant": {"mean": 5.192, "standard_error": 0.051, "cells": 4}, "tauc_gap_ev": {"mean": 5.153, "standard_error": 0.07, "cells": 4}, "mean_coordination": {"mean": 4.005, "standard_error": 0.005, "cells": 6}, "mean_bond_length_angstrom": {"mean": 1.735, "standard_error": 0.002, "cells": 6}, "formation_energy_ev_per_atom": {"mean": -1.873, "standard_error": 0.006, "cells": 6}, "reuss_lower_bound_on_youngs_modulus_gpa": 38.854, "neighbours": {"Ge": {"O": {"number": 4.006, "median_distance_angstrom": 1.751}}, "O": {"Ge": {"number": 1.742, "median_distance_angstrom": 1.751}, "Si": {"number": 0.26, "median_distance_angstrom": 1.623}}, "Si": {"O": {"number": 4.0, "median_distance_angstrom": 1.623}}}, "spectrum": {"note": "Near and below the gap it includes the defect states that so fast a quench leaves.", "photon_energy_ev": [4.2, 4.7, 5.2, 5.7, 6.2, 6.7, 7.2, 7.7, 8.2], "epsilon_2": [0.0, 0.002, 0.016, 0.136, 0.478, 0.906, 1.141, 1.299, 1.376]}, "notes_on_the_results": {"remarks": ["HSE06's highest filled and lowest empty levels at Γ, which may be a defect's, lie 5.15, 4.70, 4.98, 5.22 eV apart in the cells. It puts the six levels on each side of the gap 1.36 eV further apart, on average, than r²SCAN does.", "Tauc's line is fitted to the cells' mean r²SCAN spectrum of independent electrons, raised by that much, where α is 30,000 to 200,000 cm⁻¹. α first reaches 10,000 cm⁻¹ at 5.55 eV and 100,000 cm⁻¹ at 6.35 eV.", "The cells' own indices are 1.609, 1.599, 1.608, 1.607, and those cells' mean density is 3.464 g/cm³."]}, "run_times": ["melt and quench on the learned potential PET-MAD-S 1.6 (with VASP's single points, to correct its pressure), 6 runs (99 to 102 atoms): 10,049 to 11,027 s each on 4 vCPUs (AMD EPYC).", "r²SCAN+rVV10 relaxation in VASP, 6 runs (99 to 102 atoms): 1,121 to 4,394 s each on 16 vCPUs (AMD EPYC).", "r²SCAN response to a field in VASP, 4 runs (99 to 102 atoms): 1,558 to 3,139 s each on 16 vCPUs (AMD EPYC, Intel Xeon).", "r²SCAN+rVV10 force constants in VASP, 4 runs (99 to 102 atoms): 1,219 to 1,923 s each on 16 vCPUs (AMD EPYC, Intel Xeon).", "r²SCAN+rVV10 elastic constants in VASP, 6 runs (99 to 102 atoms): 2,292 to 4,083 s each on 16 vCPUs (AMD EPYC, Intel Xeon).", "HSE06 levels in VASP, 4 runs (99 to 102 atoms): 271 to 436 s each on 16 vCPUs (AMD EPYC, Intel Xeon).", "r²SCAN optical spectrum in VASP, 4 runs (99 to 102 atoms): 1,142 to 1,903 s each on 16 vCPUs (AMD EPYC, Intel Xeon)."]}